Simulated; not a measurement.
{"formula": "Na2AgSb", "space_group": "Cmcm", "property": "Seebeck coefficient against doping and temperature", "of": {"carriers": "holes"}, "method": {"name": "Boltzmann equation at a constant relaxation time, on HSE06's bands with spin–orbit coupling, as our own script fitted them to its levels and r²SCAN's", "program": "The DFT code and BoltzTraP2 26.3.1", "known_error": "In our tests on 16 doped crystals with gaps under 1 eV in r²SCAN, it missed 66 measured coefficients by 20 μV/K in the median, and nine in ten by under 70."}, "notes": ["BoltzTraP2 interpolated the bands from 385 k-points that symmetry leaves distinct, and misses further points near the edges by about 1 meV.", "Each mass is that of one parabolic band with as many holes and the same conductivity or Seebeck coefficient. Those are of the holes alone, and count the undoped crystal's own among them.", "The values without an axis are for grains of all orientations side by side.", "While one sign of carrier conducts, the coefficient depends on how the relaxation time changes with energy, and not on its length. The second set of values has scattering in proportion to the density of states, which in doped crystals missed measurements by more, nearly always falling short, and sometimes had the wrong sign.", "Doping only moves the Fermi level in the static crystal's bands, which is crude at 10²¹ per cm³. Phonon drag and polarons are left out, and whether the crystal can be so doped or so heated isn't calculated.", "The remaining notes are on the crystal's structure and ground state.", "Without spin–orbit coupling, a narrow gap in r²SCAN+rVV10 of a compound of Sb, Te, Hg or Tl can be too wide as well as too narrow."], "caution": "Some of these results are doubtful; see the notes after them.", "structure": {"cell": {"a": 9.162, "b": 7.866, "c": 5.701}, "sites": [["Na", "8g", 0.1776, 0.3509, 0.25], ["Ag", "4a", 0, 0, 0], ["Sb", "4c", 0, 0.7084, 0.25]], "relaxed_in": "r²SCAN+rVV10", "starting_structure": "a measured one from the Crystallography Open Database"}, "values": {"net_doping_per_cm3": [1e+18, 1e+19, 1e+20, 1e+21], "seebeck_coefficient_microvolt_per_K": {"300 K": [418, 230, 108, 79], "600 K": [576, 383, 223, 131], "900 K": [619, 494, 311, 167]}, "seebeck_coefficient_with_scattering_by_density_of_states_microvolt_per_K": {"300 K": [347, 159, 23, -5], "600 K": [453, 258, 89, 18], "900 K": [456, 340, 157, 49]}, "seebeck_coefficient_by_axis_microvolt_per_K": {"a": {"300 K": [409, 219, 82, 32], "600 K": [525, 330, 160, 65], "900 K": [566, 415, 231, 103]}, "b": {"300 K": [410, 220, 96, 196], "600 K": [677, 488, 356, 229], "900 K": [695, 627, 439, 241]}, "c": {"300 K": [429, 243, 130, 59], "600 K": [595, 401, 233, 105], "900 K": [620, 488, 301, 140]}}, "conductivity_over_relaxation_time_1e18_per_ohm_m_s": {"300 K": [0.059, 0.57, 4.6, 35], "600 K": [0.046, 0.46, 4.2, 33], "900 K": [0.04, 0.38, 3.6, 31]}, "conductivity_over_relaxation_time_by_axis_1e18_per_ohm_m_s": {"a": {"300 K": [0.084, 0.8, 5.6, 18], "600 K": [0.053, 0.52, 4.1, 16], "900 K": [0.033, 0.31, 2.7, 14]}, "b": {"300 K": [0.015, 0.14, 0.97, 19], "600 K": [0.014, 0.14, 1.4, 27], "900 K": [0.023, 0.21, 2.2, 30]}, "c": {"300 K": [0.08, 0.78, 7.3, 67], "600 K": [0.073, 0.72, 7.0, 57], "900 K": [0.065, 0.61, 5.9, 48]}}, "undoped_seebeck_coefficient_microvolt_per_K": {"600 K": -211, "900 K": -215}, "undoped_seebeck_coefficient_with_scattering_by_density_of_states_microvolt_per_K": {"600 K": -186, "900 K": -308}, "undoped_seebeck_coefficient_by_axis_microvolt_per_K": {"a": {"600 K": 147, "900 K": -91}, "b": {"600 K": -724, "900 K": -363}, "c": {"600 K": -149, "900 K": -188}}, "undoped_conductivity_over_relaxation_time_1e18_per_ohm_m_s": {"600 K": 0.0003, "900 K": 0.017}, "undoped_conductivity_over_relaxation_time_by_axis_1e18_per_ohm_m_s": {"a": {"600 K": 0.00024, "900 K": 0.011}, "b": {"600 K": 0.00022, "900 K": 0.014}, "c": {"600 K": 0.00044, "900 K": 0.026}}, "undoped_carriers_of_each_sign_per_cm3": {"600 K": 2600000000000000.0, "900 K": 1.6e+17}, "fermi_level_below_the_valence_band_top_eV": {"300 K": [-0.06, 0.01, 0.11, 0.29], "600 K": [-0.19, -0.07, 0.07, 0.26], "900 K": [-0.37, -0.19, -0.01, 0.22]}, "conductivity_mass_in_electron_masses": {"300 K": [0.47, 0.49, 0.61, 0.81], "600 K": [0.61, 0.62, 0.68, 0.85], "900 K": [0.75, 0.75, 0.78, 0.92]}, "seebeck_mass_in_electron_masses": {"300 K": [0.56, 0.58, 0.85, 2.8], "600 K": [0.95, 0.98, 1.3, 2.5], "900 K": [1.5, 1.6, 1.7, 2.4]}, "highest_power_factor_over_relaxation_time_1e10_W_per_m_K2_s": {"300 K": 22, "600 K": 57, "900 K": 86}, "doping_at_that_power_factor_per_cm3": {"300 K": 1e+21, "600 K": 1e+21, "900 K": 1e+21}, "seebeck_coefficient_at_that_power_factor_microvolt_per_K": {"300 K": 79, "600 K": 131, "900 K": 167}, "with_a_coefficient_of_at_least_100_microvolt_per_K": {"highest_power_factor_over_relaxation_time_1e10_W_per_m_K2_s": {"300 K": 6.3}, "doping_at_that_power_factor_per_cm3": {"300 K": 1e+20}, "seebeck_coefficient_at_that_power_factor_microvolt_per_K": {"300 K": 100}}, "gap_of_these_bands_eV": 0.99}, "ground_state": {"method": "r²SCAN+rVV10", "program": "dft", "energy_above_hull_meV_per_atom": 0, "magnetic_order": "none"}, "notes_on_the_results": {"notes": ["The bands are r²SCAN's, corrected by a fit to HSE06's own levels at 50 k-points. Near the edges the fit misses a point that is left out of it by about 10 meV, on average.", "The bands have a gap of 0.99 eV, against a gap of 0.82 eV in r²SCAN with spin–orbit coupling. HSE06 was made self-consistent on a thin k-mesh, which can widen a narrow gap by about 0.05 eV.", "Within 0.3 eV of their top, the valence bands have maxima at the zone-boundary point k = (1, 0, 0) (one valley). Here k is in the reciprocal axes of the conventional cell. Valleys with a barrier of under 15 meV between them count as one.", "The undoped crystal's own electrons and holes change the coefficient by 10 μV/K or more up to 10¹⁸ per cm³ at 900 K, and the second set's often at heavier doping and lower temperature too. Those values hang on the gap, and on giving electrons and holes the same relaxation time.", "The undoped values hang on the gap, and the coefficient above all on the assumption that electrons and holes have the same relaxation time. At 600 K they hold only for a perfect crystal, since a real one's defects can outnumber so few carriers. At 300 K the gap is too wide for the sums to give them.", "The highest power factor is sought among the dopings of 10¹⁷ to 10²¹ per cm³ that give the coefficient the carriers' own sign, and leave the Fermi level within 0.5 eV of the gap. At 300, 600 and 900 K it is still rising at one of those limits. At 300 K its coefficient is under 100 μV/K in size, so the carriers' own conduction of heat would leave a poor thermoelectric.", "The remaining notes are on the crystal's structure and ground state.", "Learned potentials relaxed some other structures of this formula and put them higher, and DFT didn't calculate them, so one may still be lower."]}, "run_times": {"this_property": ["r²SCAN single point, 2 runs (8 atoms): 4 s (48 k-points) and 9 s (180 k-points) on 4 vCPUs (AMD EPYC).", "r²SCAN single point with band energies, 2 runs (8 atoms, 120 k-points): 14 s (bands at 53 k-points) and 17 s (bands at 118 k-points) on 4 vCPUs (AMD EPYC).", "r²SCAN+SOC single point with band energies, 10 runs (8 atoms, 96 k-points): from 8 s (bands at 8 k-points) to 24 s (bands at 81 k-points) on 16 vCPUs, summing to 2.4 min.", "Gaussian-process model of a hybrid's correction to the bands, 4 runs: 1 to 2 s each on 4 vCPUs, summing to 6 s.", "HSE06+SOC single point with band energies, 3 runs (8 atoms, 3×3×3 k-mesh, light settings): from 88 s (bands at 18 k-points) to 1.8 min (bands at 12 k-points) on 16 vCPUs (Intel Xeon), summing to 5.0 min.", "BoltzTraP2, band interpolation and Boltzmann transport (8 atoms, 7 bands, 385 irreducible k-points): 13 s on 4 vCPUs (AMD EPYC).", "BoltzTraP2, band interpolation and search for valleys (8 atoms, 7 bands, 385 irreducible k-points): 8 s on 4 vCPUs (Intel Xeon).", "Together these used 2.1 vCPU-hours."]}}